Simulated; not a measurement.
{"formula": "PbZrO4", "space_group": "I4_1md", "property": "relaxed structure and formation energy", "method": {"name": "r²SCAN", "program": "dft", "known_error": "On oxides and halides in our tests, it missed measured formation enthalpies by 0.07 eV per atom and volumes by 1% on average. Its competing phases and elements may have used any of our builds. Put on one zero, their energies agreed within 0.13 meV per atom in nine of ten, but about one magnetic run in fifty ended in another state."}, "notes": ["A learned potential took the relaxation's first steps, and DFT finished it. No distortion of lower symmetry was looked for, except any that an order of spins or orbitals brings, so the crystal may be unstable against one.", "The values with spin–orbit coupling rest on a further run, with no atom moved. All the others leave it out. In our tests on four compounds of Pb, formation energies lay 0.12 eV per atom below measured enthalpies on average without the coupling, and 0.03 below with it.", "The hull is built from a list of measured and predicted phases of these elements, in the same method. Most of those were relaxed by a learned potential and then loosely by DFT, which in a few left the potential's cell as it was.", "In our tests the cohesive energies of 22 transition metals missed by 0.4 eV per atom on average, and a compound carries its elements' errors in proportion.", "Without spin–orbit coupling, which lowers free atoms of Tl, Pb, Bi and Po, the cohesive energy is too high.", "A label such as O1 counts that element's sites, in the structure's order.", "The formation energy is relative to fcc Pb, ω-Zr (lower in r²SCAN than its usual form) and O₂ molecules.", "The gap in r²SCAN is typically 20 to 30% too narrow, by our tests."], "structure": {"cell": {"a": 6.94, "c": 6.709}, "sites": [["Pb", "4a", 0, 0, 0], ["Zr", "4a", 0, 0, 0.4937], ["O", "8b", 0, 0.3033, 0.5061], ["O", "8b", 0, 0.3074, 0.9905]], "relaxed_in": "r²SCAN", "before_relaxation": {"source": "a calculated one from the Alexandria database", "space_group": "I4_1md", "cell": {"a": 7.042, "c": 6.789}, "sites": [["Pb", "4a", 0, 0, 0], ["Zr", "4a", 0, 0, 0.493], ["O", "8b", 0, 0.3033, 0.5066], ["O", "8b", 0, 0.3083, 0.9897]]}}, "values": {"formation_energy_eV_per_atom": -2.287, "energy_above_hull_meV_per_atom": 67, "cohesive_energy_eV_per_atom": 5.6, "band_gap_eV": 1.31, "gap_is_direct": true, "least_direct_gap_eV": 1.31, "density_g_per_cm3": 7.45, "volume_Å3_per_atom": 13.47, "magnetic_order": "none", "formation_energy_with_spin_orbit_eV_per_atom": -2.243, "band_gap_with_spin_orbit_eV": 1.34, "least_direct_gap_with_spin_orbit_eV": 1.34, "dimensions_of_bonding": 3, "is_polar": true, "nearest_neighbours_Å": {"Zr–O": 2.1, "Pb–O": 2.13}, "neighbours": {"Pb": "6 O (2 at 2.13 and 4 at 2.19 Å) [PbO₆ octahedron, angles 75 to 104°]", "Zr": "6 O (2 at 2.10, 2 at 2.11 and 2 at 2.13 Å) [ZrO₆ octahedron, angles 78 to 101°]", "O1": "2 Zr at 2.10 and 2.11 Å and 1 Pb at 2.19 Å", "O2": "1 Zr at 2.13 Å and 2 Pb at 2.13 and 2.19 Å"}, "shortest_distances_of_other_pairs_Å": {"Pb–Zr": 3.31, "Pb–Pb": 3.85, "Zr–Zr": 3.85}, "lowest_mixture_of_other_formulas": [{"formula": "PbO2", "space_group": "P4_2/mnm", "share_of_atoms": 0.5, "formation_energy_eV_per_atom": -0.964, "structure_is_from": "the Materials Project"}, {"formula": "ZrO2", "space_group": "P2_1/c", "share_of_atoms": 0.5, "formation_energy_eV_per_atom": -3.742, "structure_is_from": "the Materials Project"}], "energy_above_that_mixture_meV_per_atom": 67}, "notes_on_the_results": {"notes": ["Through its 6 O, Pb shares edges with 2 Zr, and corners with 4 Pb (Pb–O–Pb 126°) and 4 Zr. Through its 6 O, Zr shares edges with 2 Pb, and corners with 4 Pb and 4 Zr (Zr–O–Zr 133°).", "Another structure of this formula, one built by analogy with a form of ZrGeO₄, in space group I4_1/a, lies 20 meV per atom below the crystal. That structure has a formation energy of −2.306 eV per atom and 12.2 Å³ per atom, and is listed with 12 atoms in its primitive cell. On its own mesh of k-points, that structure's gap is 2.0 eV in r²SCAN.", "No moments survive from a start with parallel spins.", "The band gap is direct, at Γ."]}, "run_times": {"relaxation_and_ground_state": ["The learned potential PET-MAD, first guess at the structure, which DFT may not use (12 atoms): 14 s on 4 vCPUs (AMD EPYC).", "r²SCAN single point, 3 runs (12 atoms): from 8 s (32 k-points) to 16 s (256 k-points) on 4 vCPUs (AMD EPYC), summing to 39 s.", "r²SCAN relaxation (12 atoms, 4×4×4 k-mesh, 6 steps): 17 s on 4 vCPUs (AMD EPYC).", "r²SCAN single point with band energies, 2 runs (12 atoms, 4×4×4 k-mesh): 9 s (bands at 3 k-points) and 13 s (bands at 60 k-points) on 4 vCPUs (AMD EPYC).", "r²SCAN+SOC single point with band energies (12 atoms, 32 k-points, bands at 7 k-points): 22 s on 4 vCPUs (AMD EPYC).", "Together these used 7.6 vCPU-minutes."]}}